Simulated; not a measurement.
{"formula": "KSb4F13", "space_group": "I-4", "property": "surface energy and band edges", "of": {"face": "(1 0 0)", "termination": "F, with Sb at 1.12 Å, F at 1.77 Å, F at 2.54 Å, F at 2.70 Å, F at 3.05 Å and F at 3.29 Å beneath it as cut"}, "method": {"name": "r²SCAN on a slab, with HSE06 for the band edges that are marked so", "program": "dft", "known_error": "In our tests on ten faces, ionisation energies were on average 0.4 eV off in HSE06 and 0.8 in r²SCAN, and up to 1.1 and 1.7 too low (MgO), and seven faces' affinities 0.3 and 0.4 eV off on average, and up to 0.9 and 1.2; the surface energy is untested."}, "notes": ["The band edges are the crystal's own, and leave out the face's states in the gap.", "The cut isn't flat, but goes round some atoms.", "The cut breaks 3.3 Sb–F (2.50 Å) bonds per nm², besides 6.6 Sb–F (2.73 Å) contacts, for the two new faces together.", "The slab is bare and stoichiometric. A learned potential (PET-OMat) chose its cut and starting positions, from which r²SCAN relaxed it, with its middle held. A reconstruction may have been missed.", "The values leave out spin–orbit coupling.", "The remaining notes are on the crystal's structure and ground state.", "The gap of a halide in r²SCAN is typically 25 to 35% too narrow, by our tests."], "values": {"surface_energy_J_per_m2": 0.24, "ionisation_energy_eV": 7.72, "electron_affinity_eV": 2.43, "ionisation_energy_hse06_eV": 8.27, "electron_affinity_hse06_eV": 2.15, "gap_at_face_eV": 4.95, "empty_surface_states_below_conduction_bottom_eV": 0.34, "tensile_surface_stress_averaged_over_directions_N_per_m": 0.1, "outer_atoms_move_out_from_slab_middle_A": {"F": 0.04}}, "structure": {"cell": {"a": 9.551, "c": 6.371}, "sites": [["K", "2a", 0, 0, 0], ["Sb", "8g", 0.0241, 0.2979, 0.497], ["F", "2c", 0, 0.5, 0.25], ["F", "8g", 0.0709, 0.8501, 0.6633], ["F", "8g", 0.0846, 0.3675, 0.9032], ["F", "8g", 0.0959, 0.7701, 0.2713]], "relaxed_in": "r²SCAN", "starting_structure": "a calculated one from the Materials Project", "slab": {"atoms": 90, "thickness_A": 23.9, "surface_cell": {"a": 6.37, "b": 9.55, "gamma": 90.0}}}, "ground_state": {"method": "r²SCAN", "program": "dft", "energy_above_hull_meV_per_atom": 0, "magnetic_order": "none"}, "notes_on_the_results": {"notes": ["Another cut of this face gives 0.21 J/m²."]}, "run_times": {"this_property": ["The learned potential PET-OMat, first guess at the structure, which DFT may not use (18 atoms): 9 s on 4 vCPUs (Intel Xeon).", "The learned potential PET-OMat, screening and relaxations of candidate slabs, 4 runs (at most 128 atoms): from 2.9 min (1 face) to 10 min (14 faces) on 16 vCPUs, summing to 21 min.", "r²SCAN single point, 21 runs: from 10 s (36 atoms, 24 k-points) to 22 min (180 atoms, 20 k-points, cell with vacuum) on 16 vCPUs, summing to 41 min.", "r²SCAN single point, 4 runs: from 28 s (18 atoms, 42 k-points) to 78 s (72 atoms, 2 k-points, cell with vacuum) on 4 vCPUs (Intel Xeon), summing to 3.1 min.", "r²SCAN relaxation in a fixed cell, 8 runs (6 k-points, cell with vacuum): from 30 s (54 atoms, 8 steps) to 3.8 min (108 atoms, 7 steps) on 16 vCPUs, summing to 11 min.", "r²SCAN single point with band energies, 4 runs (cell with vacuum): from 2.1 min (90 atoms, 12 k-points, bands at 14 k-points) to 5.0 min (108 atoms, 8 k-points, bands at 14 k-points) on 16 vCPUs (Intel Xeon), summing to 15 min.", "r²SCAN single point with band energies, 2 runs (18 atoms, bands at 1 k-point): 12 s (3×3×3 k-mesh) and 15 s (45 k-points) on 4 vCPUs (Intel Xeon).", "HSE06 single point with band energies (18 atoms, 3×3×3 k-mesh, bands at 2 k-points): 32 s on 16 vCPUs (AMD EPYC).", "HSE06 single point, 4 runs (cell with vacuum): from 42 s (54 atoms, 4 k-points) to 98 s (72 atoms, 2 k-points) on 16 vCPUs, summing to 4.6 min.", "Together these used 25 vCPU-hours.", "These runs were for 8 cuts of its faces together."]}}